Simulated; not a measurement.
{"formula": "(NH4)2MoF6", "space_group": "P-3m1", "property": "refractive index and optical absorption", "method": {"name": "r²SCAN+U+rVV10 by independent particles, moved to HSE06's gap, without excitons, local fields, phonons or spin–orbit coupling", "program": "dft", "known_error": "We have no test on magnets, and in our tests on 54 other crystals with direct gaps over 1.2 eV, it missed the refractive index measured below the gap by 3% on average."}, "notes": ["In a magnet one shift for all transitions is crude, and those within an ion's own shell, which colour many such crystals, are missing.", "The onsets share the error of HSE06's gap. In our one test on a magnet of a 4d or 5d metal HSE06's gap was about 2 eV wider than the measured one, and in 44 magnetic insulators of 3d metals it missed by 0.7 eV on average.", "The remaining notes are on the crystal's structure and ground state.", "r²SCAN+U+rVV10 can choose the wrong magnetic order, or give one to a crystal that really has none."], "caution": "The crystal's structure or ground state is in some doubt; see the notes after the results.", "values": {"refractive_index_at_long_wavelengths": 1.57, "electronic_permittivity": 2.48, "refractive_index_at_589_nm": 1.59, "refractive_index_at_589_nm_by_polarisation": {"across c": 1.6, "along c": 1.59}, "birefringence_at_long_wavelengths": 0.005, "birefringence_at_589_nm": 0.011, "abbe_number": null, "onset_of_direct_absorption_at_1_per_μm_eV": 5.39, "onset_above_band_gap_eV": 3.27, "onset_of_direct_absorption_at_10_per_μm_eV": 5.51, "direct_absorption_at_589_nm_per_μm": 0, "efficiency_of_an_ideal_solar_cell_0.5_μm_thick_by_direct_absorption_percent": 1.8}, "structure": {"cell": {"a": 5.925, "c": 4.688}, "sites": [["N", "2d", "1/3", "2/3", 0.2958], ["H", "2d", "1/3", "2/3", 0.0777], ["H", "6i", 0.24, 0.76, 0.3726], ["Mo", "1a", 0, 0, 0], ["F", "6i", 0.1568, 0.8432, 0.7597]], "relaxed_in": "r²SCAN+U+rVV10 (U = 2.7 eV on Mo)", "starting_structure": "a calculated one from the Open Quantum Materials Database"}, "ground_state": {"method": "r²SCAN+U+rVV10", "program": "dft", "energy_above_hull_meV_per_atom": 0, "magnetic_order": "ferromagnetic", "kind_of_order_is_decided_in_this_method": false}, "notes_on_the_results": {"notes": ["Every transition is moved up by 0.33 eV, which makes the least direct gap 2.20 eV, as in HSE06. The band gap in HSE06 is 2.13 eV, and without phonons nothing is absorbed between the two.", "The transition across r²SCAN+U+rVV10's least direct gap, at M, is forbidden or nearly so: its Kane energy 2|p|²/m is under 0.01 eV. No transition at that point up to 3.0 eV higher has a mean Kane energy of 1 eV.", "Direct absorption that is under 1 per μm, but can still matter in a thick piece, begins at the least direct gap of 2.20 eV.", "The polarisations' onsets lie close together: their spread, from where one reaches 1 per μm to where all do, is 0.01 eV.", "Up to 9 eV, the mean ε₂, smoothed by 0.1 eV, has peaks of 1.0 at 6.0 eV, 0.92 at 6.9 eV and 1.5 at 8.0 eV.", "The mean index doesn't rise from 656 nm to 486, where it is 1.59 and 1.59, so it has no Abbe number.", "Sunlight (AM1.5G) offers 12.0 mA/cm² above the band gap of 2.13 eV, of which a film 500 nm thick on a mirror, with no reflection at its front, absorbs 1.1 by direct transitions. With only the radiative loss of a perfect absorber with that gap, a film's efficiency would be 1.8%.", "The remaining notes are on the crystal's structure and ground state.", "The magnetic order is undecided, since the lowest states are too close to rank with confidence.", "The gap depends on the order: in r²SCAN+U+rVV10 and on the same k-points, another state, with opposed spins and no net moment, has a gap that is 0.07 eV wider.", "The gap in r²SCAN+U+rVV10 may be too narrow, but a U on Mo or W can also open a gap in a crystal that is really a metal."]}, "run_times": {"this_property": ["HSE06 single point with band energies, 2 runs (17 atoms, 60 k-points, bands at 3 k-points, spin-polarised): 29 to 37 s each on 16 vCPUs (Intel Xeon).", "PBEsol+U single point, 2 runs (17 atoms, 3×3×3 k-mesh, spin-polarised): 7 to 8 s each on 4 vCPUs (Intel Xeon).", "PBEsol+U search for the lowest filling of the orbitals (17 atoms, 3×3×3 k-mesh, spin-polarised, light settings): 20 s on 4 vCPUs (Intel Xeon).", "r²SCAN+U+rVV10 single point with independent-particle optics (17 atoms, 384 k-points, 81 bands, k·p interpolation between the k-points, spin-polarised): 24 s on 16 vCPUs (Intel Xeon).", "r²SCAN+U+rVV10 single point with independent-particle optics (17 atoms, 384 k-points, 1 k-point for the optics, 27 empty bands, spin-polarised): 22 s on 16 vCPUs (Intel Xeon).", "Together these used 32 vCPU-minutes."]}}